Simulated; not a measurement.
{"material": "amorphous SiO₂/largely crystalline HfO₂ with an oxide layer of 75% Li and 25% Pr", "family": "dipole layers between amorphous silica and largely crystalline hafnia", "design": {"dopant": "Pr", "codopant": "Li", "share": 75}, "added_cations_1e14_per_cm2": {"Li": 5.44, "Pr": 1.81}, "method": "Learned potentials made this structure. NEP89 quenched the two films, and PET-MAD relaxed them, and then, with every mass set to 25 u, melted the middle of the stack at 5000 K, held it at 3200 K for 4.5 ps, cooled it to 1400 K in 9 ps and then to 100 K, and relaxed it. r²SCAN in our DFT code at 500 eV (PAW, Γ point, dipole correction) then relaxed it for up to 12 steps, towards 0.12 eV/Å. Atoms tagged 0 stayed where the potentials put them, and those tagged 2 moved as one body. The undoped stacks' and crystalline oxides' values were calculated beforehand in our DFT code, with the same PAW files. A threshold shift is the vacuum step of a blank, which is the same stack with a layer of HfO₂, less this stack's. The learned potential is poor for open 4f shells, so it melted La in place of Pr, and only the DFT relaxation tells the two apart. There Pr is trivalent, with its 4f electrons held in the core, so their levels are left out of the gap.", "check_against_measurements": "This method missed its check: for six elements, differences between mean shifts were 0.32 V off, where 0.25 was allowed and predicting no change gives 0.44. That supports a large change's direction, and not its size. The other quantities are unchecked. No measured shift was compared for Li. No measured shift was compared for Pr.", "limits": "There is no silicon channel, gate metal or fixed charge, and the layer was put at the interface by hand. The potentials have no explicit long-range electrostatics. PET-MAD's energies favour large dipoles more than r²SCAN's do, so it probably exaggerates differences between layers. The slab's free faces can set its gap. The melt's height is fixed by an assumed volume for each oxide, which the added thickness mostly repeats.", "note": "This is one small glass. Its step scatters from glass to glass by 0.6 to 1.2 V, depending on the layer, so only the mean of many is a prediction. A state's shares are as our DFT code divides it among the atoms, and another division would give other shares.", "caution": "Some of these results are doubtful; see the notes after them.", "zero_of_the_shifts": "The blank only adds HfO₂ to HfO₂, which should shift nothing, yet its vacuum step lies 0.26 ± 0.05 V from that of the stack with no layer, for an unknown cause. So the zero of these shifts is unsure by about that much, and those from the blank were mostly more negative than the measured ones.", "threshold_shift_of_all_cells_V": {"mean": -0.906, "standard_error": 0.068, "cells": 128, "mean_from_the_stack_with_no_layer": -0.641}, "r2SCAN": {"vacuum_step_hafnia_less_silica_eV": 0.487, "slab_gap_eV": 2.844, "highest_filled_state_shares": {"O": 0.93, "Si": 0.01, "Hf": 0.02, "Pr": 0.03, "Li": 0.01}, "lowest_empty_state_shares": {"O": 0.56, "Si": 0.43, "Hf": 0.0, "Pr": 0.0, "Li": 0.0}, "threshold_shift_V": -2.109, "largest_force_left_eV_per_angstrom": 0.071, "dopants": {"Li": {"effective_coordination_number": 3.49, "oxygen_bond_angstrom": 1.968, "share_of_its_oxygens_on_Si": 0.28, "share_of_its_oxygens_on_Hf": 0.78}, "Pr": {"effective_coordination_number": 4.35, "oxygen_bond_angstrom": 2.371, "share_of_its_oxygens_on_Si": 0.56, "share_of_its_oxygens_on_Hf": 0.56}}, "Si_O_Si_bridges": 42, "oxygens_on_one_Si": 11, "O_O_bonds": 0}, "structure_from_the_learned_potentials": {"cell_angstrom": [10.5, 10.5, 28.0], "elements": "O Si O Si O O O Si Si Si Si O O O O O O O Si O O O O O O O O Si Si O O O Si Si Si Si O O O O O Si O Si Si O O Si O O O Si Si Si O O Si O O O O O O O O O O Si Si O O Si O O O O Hf O Hf O Hf O O O O O O O Hf O O O O Hf O Hf Hf Hf Hf Hf O O O O O O O O Hf Hf O O O O O O O O Hf Hf O O Hf O Hf O O Hf O Hf O Hf O O Hf O Hf O Hf Hf O Hf O O Pr O O Li O Li O O Pr Li Li Li Li O", "tags": "11100011011101111000110011011101001011001111000111100000000100000100000112211211111112122112122122112222121111211122211212222222211211212212112211111111111111", "positions_angstrom": [[5.413, 6.776, 11.603], [4.686, 3.013, 15.87], [6.458, 2.479, 9.875], [8.991, 2.382, 6.372], [5.299, 9.043, 7.271], [9.316, 6.219, 5.286], [3.398, 1.994, 15.697], [8.858, 1.045, 11.604], [4.609, 7.704, 7.854], [0.605, 5.148, 10.493], [6.304, 2.669, 11.519], [2.83, 1.219, 10.8], [9.418, 9.768, 7.633], [8.67, 10.008, 12.024], [6.951, 5.67, 9.737], [4.662, 9.623, 11.304], [4.323, 5.079, 9.64], [3.86, 3.095, 8.159], [1.38, 1.75, 6.73], [6.755, 5.609, 5.278], [0.082, 4.495, 11.823], [4.858, 7.565, 9.41], [10.026, 8.776, 5.284], [5.055, 3.831, 6.019], [10.229, 1.528, 12.212], [8.721, 1.155, 9.966], [8.08, 2.36, 7.725], [5.035, 8.252, 12.217], [0.257, 7.92, 11.28], [9.469, 7.502, 12.132], [10.437, 7.407, 7.483], [7.562, 1.875, 12.229], [5.292, 5.45, 5.952], [2.692, 6.386, 6.303], [2.896, 1.224, 9.249], [8.342, 5.941, 8.911], [3.626, 7.98, 13.006], [9.679, 5.411, 9.634], [0.071, 2.704, 6.644], [8.96, 0.892, 5.667], [1.813, 4.301, 9.658], [4.014, 0.529, 11.816], [1.18, 6.662, 10.773], [2.48, 9.074, 13.28], [9.948, 10.167, 6.135], [8.339, 5.241, 7.471], [8.464, 3.611, 5.452], [7.499, 1.576, 9.018], [1.237, 8.912, 12.221], [3.111, 0.111, 13.097], [3.104, 8.964, 17.674], [4.161, 2.634, 6.637], [5.199, 0.071, 7.786], [8.218, 5.172, 5.852], [0.951, 0.298, 6.132], [2.693, 2.35, 5.965], [10.4, 7.28, 5.852], [2.547, 5.174, 7.396], [3.906, 0.121, 8.764], [10.386, 8.702, 9.866], [8.208, 7.57, 8.752], [5.4, 6.366, 7.319], [3.919, 6.022, 5.268], [6.625, 0.3, 8.493], [1.715, 1.569, 8.294], [5.008, 1.754, 11.951], [4.995, 1.237, 6.66], [9.597, 8.398, 8.483], [3.162, 4.442, 8.723], [3.12, 7.67, 7.197], [1.366, 6.71, 5.451], [5.439, 6.176, 10.11], [7.156, 0.583, 18.302], [1.798, 9.696, 22.727], [1.799, 6.198, 22.732], [1.544, 4.335, 17.697], [6.625, 4.448, 18.082], [1.796, 2.696, 22.728], [4.678, 7.819, 18.445], [8.921, 3.777, 14.016], [3.302, 4.366, 18.58], [2.151, 9.147, 14.845], [0.727, 7.772, 16.779], [5.499, 5.964, 19.028], [5.656, 2.944, 19.201], [4.203, 4.448, 20.718], [8.182, 5.801, 18.421], [9.453, 4.454, 20.717], [2.949, 7.947, 22.303], [1.408, 0.494, 16.813], [7.368, 10.198, 14.985], [9.456, 7.946, 20.718], [9.954, 9.548, 14.478], [2.945, 0.946, 22.3], [6.724, 0.949, 20.915], [8.298, 6.429, 16.364], [0.363, 9.696, 21.198], [5.614, 6.198, 21.202], [1.492, 7.921, 18.548], [10.03, 4.554, 18.404], [9.45, 0.953, 20.715], [1.478, 4.448, 20.913], [9.489, 9.7, 22.666], [9.487, 2.7, 22.668], [0.288, 6.317, 19.137], [9.491, 6.198, 22.674], [9.284, 0.73, 16.829], [6.28, 8.622, 13.098], [10.402, 9.594, 16.342], [8.964, 1.404, 18.621], [6.728, 4.449, 20.912], [4.292, 4.333, 16.854], [0.153, 2.582, 19.072], [8.661, 8.49, 17.083], [4.199, 0.948, 20.718], [7.05, 6.198, 22.731], [4.24, 9.699, 22.676], [5.475, 3.204, 14.506], [3.111, 10.449, 16.07], [8.195, 0.948, 22.3], [3.24, 2.201, 18.436], [4.24, 6.195, 22.671], [8.199, 7.947, 22.302], [1.483, 7.947, 20.912], [2.946, 4.446, 22.302], [7.047, 2.7, 22.729], [6.73, 7.946, 20.914], [5.61, 2.699, 21.202], [7.049, 9.696, 22.728], [6.961, 9.676, 16.819], [8.224, 7.017, 14.456], [5.611, 9.697, 21.203], [6.056, 7.877, 17.001], [5.338, 9.623, 19.145], [0.36, 2.698, 21.199], [6.995, 4.949, 16.221], [8.197, 4.448, 22.301], [1.474, 0.947, 20.911], [8.206, 8.878, 13.6], [0.362, 6.199, 21.202], [3.015, 6.498, 18.579], [5.046, 1.157, 18.48], [4.205, 7.953, 20.721], [4.237, 2.697, 22.67], [7.565, 2.4, 14.98], [5.866, 2.421, 16.876], [5.004, 0.024, 16.716], [0.095, 10.405, 12.939], [9.874, 5.255, 16.512], [1.112, 5.876, 16.374], [6.351, 4.181, 11.914], [8.33, 3.222, 18.162], [8.288, 5.342, 12.642], [8.674, 7.524, 19.08], [1.922, 2.482, 16.93], [1.642, 0.962, 18.854], [10.417, 3.141, 12.986], [0.491, 9.645, 19.051]]}, "structure_after_r2SCAN": {"cell_angstrom": [10.5, 10.5, 28.0], "elements": "O Si O Si O O O Si Si Si Si O O O O O O O Si O O O O O O O O Si Si O O O Si Si Si Si O O O O O Si O Si Si O O Si O O O Si Si Si O O Si O O O O O O O O O O Si Si O O Si O O O O Hf O Hf O Hf O O O O O O O Hf O O O O Hf O Hf Hf Hf Hf Hf O O O O O O O O Hf Hf O O O O O O O O Hf Hf O O Hf O Hf O O Hf O Hf O Hf O O Hf O Hf O Hf Hf O Hf O O Pr O O Li O Li O O Pr Li Li Li Li O", "tags": "11100011011101111000110011011101001011001111000111100000000100000100000112211211111112122112122122112222121111211122211212222222211211212212112211111111111111", "positions_angstrom": [[5.525, 6.781, 11.569], [4.804, 2.642, 16.004], [6.539, 2.452, 9.937], [8.991, 2.382, 6.372], [5.299, 9.043, 7.271], [9.316, 6.219, 5.286], [3.514, 1.629, 15.85], [8.921, 0.911, 11.62], [4.609, 7.704, 7.854], [0.594, 5.103, 10.484], [6.413, 2.61, 11.594], [2.927, 1.252, 10.8], [9.418, 9.768, 7.633], [8.743, 9.899, 12.138], [6.933, 5.634, 9.673], [4.825, 9.652, 11.311], [4.32, 5.081, 9.64], [3.86, 3.095, 8.159], [1.38, 1.75, 6.73], [6.755, 5.609, 5.278], [0.068, 4.392, 11.784], [4.838, 7.559, 9.407], [10.026, 8.776, 5.284], [5.055, 3.831, 6.019], [10.326, 1.397, 12.154], [8.734, 1.023, 9.974], [8.08, 2.36, 7.725], [5.139, 8.246, 12.208], [0.264, 7.856, 11.302], [9.499, 7.38, 12.164], [10.437, 7.407, 7.483], [7.645, 1.755, 12.264], [5.292, 5.45, 5.952], [2.692, 6.386, 6.303], [2.91, 1.24, 9.252], [8.342, 5.941, 8.911], [3.68, 7.939, 12.865], [9.688, 5.407, 9.612], [0.071, 2.704, 6.644], [8.96, 0.892, 5.667], [1.809, 4.273, 9.638], [4.097, 0.523, 11.825], [1.189, 6.599, 10.783], [2.544, 9.008, 13.24], [9.948, 10.167, 6.135], [8.339, 5.241, 7.471], [8.464, 3.611, 5.452], [7.534, 1.545, 9.041], [1.251, 8.837, 12.233], [3.124, 0.047, 13.021], [3.221, 8.621, 17.811], [4.161, 2.634, 6.637], [5.199, 0.071, 7.786], [8.218, 5.172, 5.852], [0.951, 0.298, 6.132], [2.693, 2.35, 5.965], [10.4, 7.28, 5.852], [2.547, 5.174, 7.396], [3.906, 0.121, 8.764], [10.382, 8.644, 9.881], [8.208, 7.57, 8.752], [5.4, 6.366, 7.319], [3.919, 6.022, 5.268], [6.625, 0.3, 8.493], [1.715, 1.569, 8.294], [5.069, 1.761, 12.0], [4.995, 1.237, 6.66], [9.597, 8.398, 8.483], [3.162, 4.442, 8.723], [3.12, 7.67, 7.197], [1.366, 6.71, 5.451], [5.456, 6.173, 10.093], [7.263, 0.243, 18.459], [1.89, 9.348, 22.864], [1.891, 5.85, 22.868], [1.646, 3.999, 17.821], [6.717, 4.099, 18.203], [1.888, 2.347, 22.864], [4.794, 7.473, 18.58], [9.079, 3.553, 14.109], [3.409, 4.038, 18.716], [2.311, 8.991, 14.824], [0.873, 7.498, 16.871], [5.578, 5.599, 19.152], [5.77, 2.6, 19.332], [4.295, 4.1, 20.855], [8.251, 5.484, 18.533], [9.544, 4.105, 20.853], [3.04, 7.598, 22.44], [1.488, 0.151, 16.957], [7.483, 9.973, 15.124], [9.548, 7.598, 20.855], [10.051, 9.329, 14.572], [3.037, 0.598, 22.437], [6.816, 0.6, 21.051], [8.339, 6.142, 16.491], [0.454, 9.348, 21.335], [5.705, 5.849, 21.339], [1.59, 7.592, 18.666], [10.124, 4.234, 18.51], [9.541, 0.604, 20.852], [1.57, 4.1, 21.05], [9.581, 9.352, 22.803], [9.579, 2.352, 22.804], [0.373, 5.993, 19.252], [9.583, 5.85, 22.81], [9.352, 0.424, 16.96], [6.341, 8.554, 13.169], [10.474, 9.291, 16.457], [9.066, 1.077, 18.763], [6.82, 4.101, 21.049], [4.426, 3.959, 17.002], [0.247, 2.246, 19.202], [8.778, 8.186, 17.203], [4.291, 0.599, 20.854], [7.142, 5.849, 22.867], [4.332, 9.35, 22.812], [5.578, 2.847, 14.627], [3.204, 10.098, 16.248], [8.286, 0.6, 22.436], [3.345, 1.849, 18.572], [4.332, 5.847, 22.808], [8.291, 7.599, 22.439], [1.575, 7.599, 21.048], [3.037, 4.097, 22.438], [7.138, 2.352, 22.866], [6.822, 7.598, 21.05], [5.701, 2.351, 21.338], [7.141, 9.348, 22.865], [7.065, 9.384, 16.955], [8.285, 6.826, 14.572], [5.703, 9.348, 21.339], [6.213, 7.537, 17.155], [5.44, 9.275, 19.278], [0.452, 2.35, 21.335], [7.112, 4.591, 16.328], [8.289, 4.1, 22.438], [1.566, 0.599, 21.048], [8.288, 8.7, 13.7], [0.454, 5.85, 21.339], [3.111, 6.16, 18.693], [5.149, 0.809, 18.632], [4.297, 7.605, 20.857], [4.328, 2.349, 22.807], [7.696, 2.156, 15.14], [5.998, 2.054, 16.993], [5.118, -0.33, 16.859], [0.118, 10.307, 13.044], [9.953, 5.008, 16.643], [1.213, 5.553, 16.51], [6.514, 4.124, 11.987], [8.439, 2.892, 18.254], [8.441, 5.178, 12.796], [8.863, 7.183, 19.18], [2.029, 2.13, 17.078], [1.715, 0.634, 19.011], [10.512, 2.995, 12.979], [0.574, 9.302, 19.18]]}, "notes_on_the_results": {"known_limit": "Where our DFT code holds a lanthanide's 4f shell in the core, it uses pslibrary's PAW files with an added f projector. That projector was set by agreement with VASP, so a repeat in VASP isn't wholly independent. "}, "run_times": ["melt and quench of 2 cells with the learned potential PET-MAD, 64 runs (158 atoms): 2,025 to 6,160 s each on 4 vCPUs (AMD EPYC, Intel Xeon).", "r²SCAN relaxation in our DFT code, 128 runs (158 atoms): 114 to 981 s each on 16 vCPUs (AMD EPYC, Intel Xeon).", "HSE06 single point in our DFT code, 4 runs (158 atoms): 711 to 928 s each on 16 vCPUs (Intel Xeon)."]}